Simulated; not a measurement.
{"series": "surface segregation, as the face changes (dopant: Ga; its sublattice: cation sites; crystal: InN; cover: none)", "what_changes": "the face", "about": "These values are gathered from the members' own records, and the series may have further members that aren't given here. A pair of members is compared in the methods that have both. The methods disagree on it if two put it in opposite orders, each by more than any stated margin, and it's otherwise too close to tell if one is within that margin. Signs are counted likewise. A percentage is null where the mean size is within the margin. Agreement between methods doesn't show that they're right.", "quantities": [{"quantity": "the segregation energy from a deep layer to the lowest site in the outermost layer of the atoms that it replaces, with any cover left in place, in eV", "methods_and_checks": ["Plane-wave PAW DFT on slabs in the DFT code, with no zero-point terms. The structures were relaxed with r²SCAN+rVV10, and any other method is a single point on those. This sort of step missed our check against measurements. Against 6 measured segregation enthalpies on Si(001) and Ge(001), r²SCAN+rVV10 was off by 0.29 eV on average (53% of their mean size), and too low in 4. On the same structures the error was 0.30 eV (53%) in HSE06-D3(BJ), 0.26 eV (47%) in rev-vdW-DF2, 0.28 eV (51%) in RPBE. Of 9 differences over 0.3 eV between those cases, r²SCAN+rVV10 had the right sign in 8, and was off by 0.39 eV (72%) on average. The references are all one laboratory's, from growth that may not have reached equilibrium, and no compound was checked. RPBE has no dispersion term, so can put a state that dispersion binds, as it does a large adsorbed molecule, far too high. The methods' agreement is therefore also counted without it. "], "members": [{"member": "(0001)-2×2 with metal adatoms", "note": "Its own record lists a doubt.", "r²SCAN+rVV10": 0.97, "HSE06-D3(BJ)": 0.98, "rev-vdW-DF2": 0.99, "RPBE": 1.03}, {"member": "(10-10)", "r²SCAN+rVV10": -0.26, "HSE06-D3(BJ)": -0.27, "rev-vdW-DF2": -0.2, "RPBE": -0.24}], "agreement": {"margin": 0.03, "all methods but RPBE": {"on_each_member's_sign": {"agree": 2, "disagree": 0}, "on_each_pair's_order": {"agree": 1, "disagree": 0}}, "all methods": {"on_each_member's_sign": {"agree": 2, "disagree": 0}, "on_each_pair's_order": {"agree": 1, "disagree": 0}}, "HSE06-D3(BJ) against r²SCAN+rVV10": {"on_each_member's_sign": {"agree": 2, "disagree": 0}, "on_each_pair's_order": {"agree": 1, "disagree": 0}, "mean_difference": 0.0, "mean_absolute_difference_as_percent_of_the_mean_size": 1.6, "mean_absolute_difference_in_changes_between_members_as_percent_of_their_mean_size": 1.6}, "rev-vdW-DF2 against r²SCAN+rVV10": {"on_each_member's_sign": {"agree": 2, "disagree": 0}, "on_each_pair's_order": {"agree": 1, "disagree": 0}, "mean_difference": 0.04, "mean_absolute_difference_as_percent_of_the_mean_size": 6.5, "mean_absolute_difference_in_changes_between_members_as_percent_of_their_mean_size": 3.3}, "RPBE against r²SCAN+rVV10": {"on_each_member's_sign": {"agree": 2, "disagree": 0}, "on_each_pair's_order": {"agree": 1, "disagree": 0}, "mean_difference": 0.04, "mean_absolute_difference_as_percent_of_the_mean_size": 6.5, "mean_absolute_difference_in_changes_between_members_as_percent_of_their_mean_size": 3.3}}}, {"quantity": "the segregation energy from a deep layer to the lowest site in the second outermost layer of the atoms that it replaces, with any cover left in place, in eV", "methods_and_checks": ["Plane-wave PAW DFT on slabs in the DFT code, with no zero-point terms. The structures were relaxed with r²SCAN+rVV10, and any other method is a single point on those. This sort of step missed our check against measurements. Against 6 measured segregation enthalpies on Si(001) and Ge(001), r²SCAN+rVV10 was off by 0.29 eV on average (53% of their mean size), and too low in 4. On the same structures the error was 0.30 eV (53%) in HSE06-D3(BJ), 0.26 eV (47%) in rev-vdW-DF2, 0.28 eV (51%) in RPBE. Of 9 differences over 0.3 eV between those cases, r²SCAN+rVV10 had the right sign in 8, and was off by 0.39 eV (72%) on average. The references are all one laboratory's, from growth that may not have reached equilibrium, and no compound was checked. RPBE has no dispersion term, so can put a state that dispersion binds, as it does a large adsorbed molecule, far too high. The methods' agreement is therefore also counted without it. "], "members": [{"member": "(0001)-2×2 with metal adatoms", "note": "Its own record lists a doubt.", "r²SCAN+rVV10": 0.08, "HSE06-D3(BJ)": 0.09, "rev-vdW-DF2": 0.02, "RPBE": -0.05}, {"member": "(10-10)", "r²SCAN+rVV10": -0.22, "HSE06-D3(BJ)": -0.23, "rev-vdW-DF2": -0.2, "RPBE": -0.18}], "agreement": {"margin": 0.03, "all methods but RPBE": {"on_each_member's_sign": {"agree": 1, "disagree": 0, "too_close_to_tell": 1}, "on_each_pair's_order": {"agree": 1, "disagree": 0}}, "all methods": {"on_each_member's_sign": {"agree": 1, "disagree": 1}, "on_each_pair's_order": {"agree": 1, "disagree": 0}}, "HSE06-D3(BJ) against r²SCAN+rVV10": {"on_each_member's_sign": {"agree": 2, "disagree": 0}, "on_each_pair's_order": {"agree": 1, "disagree": 0}, "mean_difference": 0.0, "mean_absolute_difference_as_percent_of_the_mean_size": 6.7, "mean_absolute_difference_in_changes_between_members_as_percent_of_their_mean_size": 6.7}, "rev-vdW-DF2 against r²SCAN+rVV10": {"on_each_member's_sign": {"agree": 1, "disagree": 0, "too_close_to_tell": 1}, "on_each_pair's_order": {"agree": 1, "disagree": 0}, "mean_difference": -0.02, "mean_absolute_difference_as_percent_of_the_mean_size": 26.7, "mean_absolute_difference_in_changes_between_members_as_percent_of_their_mean_size": 26.7}, "RPBE against r²SCAN+rVV10": {"on_each_member's_sign": {"agree": 1, "disagree": 1}, "on_each_pair's_order": {"agree": 1, "disagree": 0}, "mean_difference": -0.045, "mean_absolute_difference_as_percent_of_the_mean_size": 56.7, "mean_absolute_difference_in_changes_between_members_as_percent_of_their_mean_size": 56.7}}}]}